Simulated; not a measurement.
{"formula": "K2MgF4", "space_group": "I4/mmm", "property": "band gap", "method": {"name": "HSE06, without phonons or spin–orbit coupling, but for the values that name the coupling", "program": "dft"}, "notes": ["Coordinates of k are in the reciprocal axes of the conventional cell."], "values": {"band_gap_eV": 8.83, "gap_type": "indirect", "valence_top_at": "zone-boundary point k = (0.5, 0.5, 0)", "conduction_bottom_at": "Γ", "least_direct_gap_eV": 8.99, "least_direct_gap_at": "Γ", "band_gap_with_spin_orbit_eV": 8.83}, "structure": {"cell": {"a": 3.959, "c": 13.126}, "sites": [["K", "4e", 0, 0, 0.3524], ["Mg", "2a", 0, 0, 0], ["F", "4c", 0, 0.5, 0], ["F", "4e", 0, 0, 0.1522]], "relaxed_in": "r²SCAN", "starting_structure": "a calculated one from the Materials Project"}, "ground_state": {"method": "r²SCAN", "program": "dft", "energy_above_hull_meV_per_atom": 0, "band_gap_eV": 7.5, "magnetic_order": "none"}, "notes_on_the_results": {"notes": ["Spin–orbit coupling doesn't change the gap in r²SCAN on this structure, and so is taken not to change HSE06's."], "on_the_method": {"known_error": "In our tests on 19 halides to which it gave over 6 eV, HSE06 was 2 eV narrower than the measured gap on average."}}, "run_times": {"this_property": ["HSE06 single point with band energies (7 atoms, 75 k-points, bands at 4 k-points): 10 s on 16 vCPUs (Intel Xeon).", "r²SCAN+SOC single point with band energies (7 atoms, 100 k-points, with a search for the band edges over many further k-points): 7 s on 16 vCPUs (AMD EPYC).", "Together these used 4.5 vCPU-minutes.", "Of these, the runs added for a study of the band edges with spin–orbit coupling (methods run: r²SCAN+SOC) used 1.9 vCPU-minutes.", "A calculation may also rest on runs that weren't added for it."]}}